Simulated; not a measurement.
{"material": "amorphous Ga₂₈Se₇₂", "family": "selector and phase-change alloys", "design": {"base": "Se", "second": "Ga", "second_percent": 28, "third": null, "third_percent": 0, "fourth": null, "fourth_percent": 0}, "nominal_atomic_percent": {"Ga": 28.0, "Se": 72.0}, "method": "One cell of this glass. A learned potential (a NEP) made a melt of about 100 atoms at 1400 K. The DFT code then cooled it on r²SCAN+rVV10's own forces, from 1200 to 300 K at 14 K/ps under 0.3 GPa, at Γ, with large-core PAW datasets, a cutoff of 300 eV, a smearing of 0.15 eV, steps of 10 fs and a loose convergence of the electrons. It then relaxed the atoms and the volume at 0 K, with its usual datasets. One cell's values scatter about the glass's. The load was chosen to bring six trial glasses near their measured densities when a learned potential cooled them. So fast a quench leaves more disorder than a real glass has, and the composition may really crystallise or unmix. The DFT code calculated the cells in r²SCAN+rVV10 at Γ, without spin. A cell counts as relaxed if no force is over 0.15 eV/Å. A learned potential proposes how the ions follow a strain or a field, and directions in which it slides are pinned. That can leave one cell's modulus a fifth too high. The moduli are Voigt's averages, an upper bound. Neighbours are counted within 0.4 Å of the sum of their covalent radii but not across four-membered rings, and their means are over the atoms. The mean bond length averages each kind of bond's median. The formation energy is from the elements' crystals, in the same build and at the same cutoff but on their own k-meshes, with no correction. The electrons' responses are plain r²SCAN's. ε∞ and the Born charges are by perturbation theory, on a shifted 2×2×2 mesh. The spectrum is the DFT code's, of independent electrons on a 2×2×2 mesh, with the empty bands raised by HSE06's shift. Tauc's line is fitted where α is 100,000 to 400,000 per cm. The index is at 1550 nm, from that spectrum alone. The index leaves out the defects' absorption, below the Tauc gap or under 0.25 eV in r²SCAN. From that cut up to the foot of the range of Tauc's fit, or to 0.2 eV above the cut if that is higher, ε₂ is capped by a curve of Tauc's form, (1 − cut/E)², which is scaled to meet the spectrum there, so that ε₂ falls to zero with no step. That shape is a choice. The cut, and the share of ε₂ that the cap keeps, are the whole glass's. A nearly gapless cell's index can be a fifth from the others'.", "check_against_measurements": "None of these values has been checked against measurements.", "atoms_in_the_cell": {"Ga": 28, "Se": 72}, "density_g_per_cm3": 4.536, "youngs_modulus_gpa": null, "mean_coordination": 2.84, "mean_bond_length_angstrom": 2.424, "formation_energy_ev_per_atom": -0.373, "static_dielectric_constant": 10.666, "refractive_index": 2.588, "tauc_gap_ev": 1.71, "bulk_modulus_gpa": null, "shear_modulus_gpa": null, "electronic_dielectric_constant": 6.907, "hse06_gap_between_levels_at_gamma_ev": 1.752, "failures": [], "structure_relaxed_by_dft": {"cubic_cell_side_angstrom": 14.088, "positions_angstrom": {"Ga": [[0.777, 11.991, 11.079], [5.076, 12.112, 7.564], [3.822, 13.258, 10.219], [4.126, 13.767, 4.273], [5.82, 0.544, 12.856], [10.12, 3.911, 4.106], [0.531, 1.495, 9.901], [0.915, 6.049, 1.834], [4.454, 6.29, 3.477], [6.832, 7.679, 10.93], [8.92, 0.321, 12.315], [8.403, 8.73, 7.936], [4.967, 4.645, 12.733], [1.516, 7.388, 5.044], [4.95, 5.595, 8.94], [8.777, 3.517, 11.848], [9.219, 2.584, 7.982], [12.557, 3.557, 1.029], [10.061, 0.524, 5.699], [11.971, 0.452, 2.843], [11.768, 7.177, 5.136], [2.864, 10.986, 4.778], [10.721, 12.947, 9.333], [5.963, 7.524, 0.558], [6.784, 2.005, 5.246], [1.995, 13.979, 7.341], [11.487, 10.977, 11.552], [11.718, 2.434, 10.68]], "Se": [[9.587, 7.089, 6.38], [1.325, 2.566, 3.412], [8.122, 0.264, 4.37], [6.529, 5.328, 7.155], [10.919, 11.243, 2.117], [0.74, 8.115, 2.94], [10.698, 2.409, 2.195], [1.919, 0.082, 11.358], [13.837, 3.304, 11.255], [4.119, 1.785, 13.95], [2.761, 4.684, 9.212], [14.039, 1.952, 14.088], [11.787, 10.82, 9.171], [10.044, 10.283, 5.042], [3.238, 5.131, 1.64], [4.321, 0.277, 8.1], [3.256, 11.09, 9.005], [0.342, 5.97, 13.63], [11.063, 5.91, 3.248], [7.67, 0.009, 0.344], [13.061, 12.457, 12.483], [7.664, 11.667, 0.156], [7.691, 5.665, 0.834], [13.176, 7.327, 8.349], [8.483, 11.024, 7.311], [8.992, 8.072, 10.096], [1.981, 6.414, 10.596], [8.445, 11.042, 2.202], [0.987, 11.478, 1.04], [11.195, 13.212, 0.923], [11.966, 13.438, 4.921], [9.101, 0.116, 7.93], [5.229, 11.736, 5.205], [4.502, 1.952, 4.632], [12.335, 0.663, 9.188], [4.984, 8.061, 9.157], [6.192, 8.99, 12.814], [5.347, 8.408, 2.707], [13.657, 6.137, 6.303], [2.224, 9.307, 6.248], [3.823, 6.523, 13.859], [1.045, 11.892, 8.518], [9.333, 12.355, 11.239], [6.183, 3.661, 0.462], [10.865, 2.864, 6.155], [4.217, 13.014, 1.982], [1.144, 8.036, 9.1], [12.236, 9.44, 4.553], [12.109, 5.484, 13.791], [13.758, 4.31, 3.154], [10.563, 1.979, 12.785], [6.165, 8.128, 7.089], [8.708, 8.39, 4.586], [0.298, 0.847, 2.102], [7.723, 3.63, 3.662], [6.374, 5.261, 10.905], [1.807, 13.217, 5.012], [6.821, 11.46, 8.999], [11.738, 9.4, 0.775], [3.073, 10.955, 2.214], [3.458, 3.0, 11.971], [3.061, 5.585, 5.228], [9.056, 5.643, 12.897], [6.864, 2.849, 7.55], [10.595, 9.162, 12.867], [1.021, 9.578, 13.783], [2.227, 10.215, 11.881], [5.349, 12.563, 11.849], [1.119, 2.023, 7.664], [6.851, 5.888, 3.61], [10.049, 4.01, 9.733], [7.234, 1.716, 11.161]]}}, "notes_on_the_results": {"why_null": "Values of youngs_modulus_gpa, bulk_modulus_gpa and shear_modulus_gpa that aren't known to be sound are left out."}, "run_times": ["melt and quench on a learned NEP in LAMMPS, and an anneal on PET-MAD-S 1.6, of which only 4 hot melts are used here, 6 runs (100 atoms): 808 to 956 s each on 4 vCPUs (AMD EPYC, Intel Xeon).", "r²SCAN+rVV10 dynamics in the DFT code, for one of a quench's four stages, 16 runs (100 atoms): 177 to 235 s each on one H100.", "r²SCAN+rVV10 relaxation, 4 runs (100 atoms): 364 to 425 s each on 8 vCPUs (Intel Xeon).", "r²SCAN optical spectrum and HSE06 levels in the DFT code, 4 runs (100 atoms): 97 to 130 s each on 16 vCPUs (AMD EPYC).", "r²SCAN+rVV10 elastic constants in the DFT code, with the ions' moves proposed by the learned potential PET-MAD-S 1.6, 4 runs (100 atoms): 171 to 359 s each on 16 vCPUs (AMD EPYC, Intel Xeon).", "r²SCAN response to a field in the DFT code, 3 runs (100 atoms): 21 to 30 s each on one H100.", "r²SCAN+rVV10 force constants in the DFT code, along moves proposed by the learned potential PET-MAD-S 1.6, 3 runs (100 atoms): 134 to 177 s each on 16 vCPUs (AMD EPYC)."]}